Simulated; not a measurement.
{"formula": "La3Al4Ge2", "space_group": "C2/m", "property": "Bader charges", "method": {"name": "r²SCAN, with Bader's analysis of the density", "program": "our DFT code", "known_error": "In our tests on over 100 crystals, our DFT code's and VASP's mean charges of an element differed by 0.01 e in the median, and by about 0.3 e at most, in perchlorates, where our DFT code's match a calculation with all the electrons."}, "notes": ["A Bader charge is not an oxidation state: in a salt it's usually smaller, and in an alloy it also counts how the atoms share the space.", "Our own script averages the atoms' charges, and gives any maximum of the density on a bond between two like atoms of a non-metal or metalloid to those atoms.", "Electrons between the atoms, as in an electride, count as an atom's unless the density has a maximum there."], "caution": "Some of these results are doubtful; see the notes after them.", "values": {"mean_charges_e": {"La": 1.35, "Al": null, "Ge": -2.25}, "mean_basin_volumes_Å3": {"La": 24.6, "Al": 17.1, "Ge": 33.1}, "electrons_outside_the_atoms_per_formula_unit": null}, "structure": {"cell": {"a": 11.689, "b": 4.332, "c": 8.749, "beta": 99.17}, "sites": [["La", "2a", 0, 0, 0], ["La", "4i", 0.3326, 0, 0.3348], ["Al", "4i", 0.0501, 0, 0.3829], ["Al", "4i", 0.274, 0, 0.94], ["Ge", "4i", 0.3868, 0, 0.7205]], "relaxed_in": "r²SCAN", "starting_structure": "a calculated one from the Alexandria database"}, "ground_state": {"method": "r²SCAN", "program": "our DFT code", "energy_above_hull_meV_per_atom": 7, "magnetic_order": "none"}, "notes_on_the_results": {"notes": ["The density has maxima away from the nuclei, whose 1.73 electrons per formula unit belong to no atom.", "Some are so faint that a small change of the density could remove them. Al has +0.54 e with them and about +0.11 without, so its charge is not settled.", "The basins leave out 5% of the cell, where the density is under 0.001 electrons per bohr³ or belongs to no atom."]}, "run_times": {"this_property": ["Our DFT code, r²SCAN single point with Bader charges (9 atoms, 450 k-points): 14 s on 16 vCPUs (AMD EPYC)."]}}